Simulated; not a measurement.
{"formula": "CrMn3Ga2C2", "space_group": "P3m1", "property": "plasma frequency and Fermi velocity", "method": {"name": "r²SCAN", "program": "The DFT code and BoltzTraP2 26.3.1", "known_error": "In our tests on 28 metals, its plasma frequencies missed the measured ones by 13% in the median and were mostly too high, most of all in the magnets Fe and FeSn, at 1.7 and 2.6 times the measured."}, "notes": ["BoltzTraP2 interpolated the bands from 843 irreducible k-points. The sums over the Fermi surface are at 300 K, without spin–orbit coupling. The plasma frequency is Drude's, unscreened. All electrons are taken to have one mean free path λ, which isn't calculated. Correlations that make electrons heavier are left out.", "These are the figures of the magnetic order that is given, and can change much with that order.", "The remaining notes are on the crystal's structure and ground state.", "r²SCAN puts the magnetic metals Cr, Fe and Co too low in energy beside many of their compounds, so one that has been made can seem unstable, most of all where that element is among its competing phases.", "r²SCAN can give a metal moments that are too large, or that the real one lacks, and can choose the wrong order."], "values": {"plasma_frequency_eV": 1.76, "rms_fermi_velocity_1e5_m_per_s": 2.18, "resistivity_times_mean_free_path_1e-16_ohm_m2": 44.0, "lowest_plasma_frequency_eV": 0.84, "highest_plasma_frequency_eV": 2.07, "resistivity_times_mean_free_path_along_best_axis_1e-16_ohm_m2": 32.1, "resistivity_times_mean_free_path_along_worst_axis_1e-16_ohm_m2": 167}, "structure": {"cell": {"a": 2.904, "c": 12.531}, "sites": [["Cr", "1a", 0, 0, 0], ["Mn", "1a", 0, 0, 0.3288], ["Mn", "1b", "1/3", "2/3", 0.4989], ["Mn", "1b", "1/3", "2/3", 0.827], ["Ga", "1a", 0, 0, 0.6632], ["Ga", "1b", "1/3", "2/3", 0.1638], ["C", "1c", "2/3", "1/3", 0.4132], ["C", "1c", "2/3", "1/3", 0.9156]], "relaxed_in": "r²SCAN", "starting_structure": "a calculated one from the Open Quantum Materials Database"}, "ground_state": {"method": "r²SCAN", "program": "dft", "energy_above_hull_meV_per_atom": 7, "magnetic_order": "antiferromagnetic"}, "notes_on_the_results": {"notes": ["The plasma frequency is 2.07 eV in the ab plane and 0.84 along c, with a root mean square of 1.76. On their own k-mesh, these sums have 0.28 states per eV and atom at the Fermi level.", "The resistivity times λ is 32.1 × 10⁻¹⁶ Ω m² in the ab plane and 167 along c, with a harmonic mean of 44.0."]}, "run_times": {"this_property": ["r²SCAN single point with band energies, 8 runs (16 atoms, 578 k-points, spin-polarised): from 29 s (bands at 60 k-points) to 87 s (bands at 422 k-points) on 16 vCPUs (AMD EPYC), summing to 9.3 min.", "BoltzTraP2, band interpolation and Boltzmann transport, 4 runs (16 atoms, 14 bands): from 6 s (60 irreducible k-points) to 9 s (368 irreducible k-points) on 4 vCPUs (AMD EPYC), summing to 29 s.", "Together these used 2.5 vCPU-hours."]}}